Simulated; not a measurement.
{"formula": "Sc3FeC4", "space_group": "Immm", "property": "magnetic ground state among collinear orders", "method": {"name": "r²SCAN", "program": "dft", "known_error": "On metals of V to Ni other than oxides and halides in our tests, it told rightly whether a magnet has a net moment or is an antiferromagnet in 82 of 96, made strong magnets' net moments 14% too large on average, and gave moments to 13 of 22 that have no magnetic order. Its competing phases and elements may have used one too. Put on one zero, their energies agreed within 0.13 meV per atom in nine of ten, but about one magnetic run in fifty ended in another state."}, "notes": ["The moments are spins alone, and a site's is that within a sphere whose radius is about 0.4 of its atom's shortest bond.", "Moments that are too large can reverse the polarisation's sign, as they do in iron.", "In our tests r²SCAN made most magnetic metals' net moments too large, a few by over half. A weak moment can be several times too large, and even a large one may not be real."], "caution": "Some of these results are doubtful; see the notes after them.", "structure": {"cell": {"a": 3.429, "b": 4.368, "c": 11.973}, "sites": [["Sc", "2a", 0, 0, 0], ["Sc", "4j", 0.5, 0, 0.3114], ["Fe", "2c", 0.5, 0.5, 0], ["C", "8l", 0, 0.334, 0.3758]], "relaxed_in": "r²SCAN", "starting_structure": "a measured one from the Crystallography Open Database"}, "values": {"magnetic_order": "ferrimagnetic", "kind_of_order_is_decided_in_this_method": true, "net_moment_μB_per_formula_unit": 0.5, "magnetisation_T": 0.065, "site_moments_μB": {"Fe": [2.26, -1.54]}, "spin_polarisation_at_fermi_level_percent": -4, "list_of_orders": [{"order": "the ground state's order (spins opposed in none of the Fe–Fe pairs at 3.43 Å, all at 4.38 Å and half at 6.57 Å)", "energy_meV_per_magnetic_atom": -21}, {"order": "parallel spins", "energy_meV_per_magnetic_atom": 0}, {"order": "spins opposed in half of the Fe–Fe pairs at 3.43 Å, all at 4.38 Å and half at 6.57 Å", "energy_meV_per_magnetic_atom": 9.4}, {"order": "spins opposed in none of the Fe–Fe pairs at 3.43 Å, none at 4.38 Å and all at 6.57 Å", "energy_meV_per_magnetic_atom": 9.8}, {"order": "spins opposed in all of the Fe–Fe pairs at 3.43 Å, all at 4.38 Å and half at 6.57 Å", "energy_meV_per_magnetic_atom": 27}]}, "ground_state": {"method": "r²SCAN", "program": "dft", "energy_above_hull_meV_per_atom": 0}, "notes_on_the_results": {"notes": ["By their coarse meshes of k-points, the list's energies can be several meV off.", "The polarisation is averaged over about 0.1 eV, and is negative since it favours the minority spin.", "Spins are parallel out to 3.43 Å, and opposed in all of the Fe–Fe pairs at 4.37 Å and in all at 5.55 Å.", "This is the lowest state found from 12 collinear starts. The list's distances and energies, per Fe, are from rougher runs with fewer k-points, on the structure relaxed from parallel spins. With the two compared states relaxed and with the full k-points, this state lies 42 meV per Fe below parallel spins. The list leaves out further states, from +79 up.", "In its magnetic order, a distortion shifts atoms by up to 0.02 Å, which is averaged out in the structure that is given."]}}